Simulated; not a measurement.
{"formula": "Na2TeO3", "space_group": "P2_1/c", "property": "band gap", "method": {"name": "HSE06, without phonons or spin–orbit coupling, but for the values that name the coupling", "program": "dft"}, "notes": ["HSE06's band edges were sought on its k-mesh, at points where the ground state's bands lie at or near their edges, and where its own levels pointed to a narrower gap. So a place that symmetry doesn't fix is usually taken from those bands, and is only rough.", "The change that spin–orbit coupling makes to the gap is from HSE06 made self-consistent with it.", "Coordinates of k are in the reciprocal axes of the conventional cell."], "caution": "The crystal's structure or ground state is in some doubt; see the notes after the results.", "values": {"band_gap_eV": 4.42, "gap_type": "indirect", "valence_top_at": "near k = (0.48, 0, −0.21)", "conduction_bottom_at": "near k = (0.5, 0.12, 0)", "least_direct_gap_eV": 4.47, "least_direct_gap_at": "zone-boundary point k = (0.5, 0, 0)", "band_gap_with_spin_orbit_eV": 4.39, "least_direct_gap_with_spin_orbit_eV": 4.44}, "structure": {"cell": {"a": 4.937, "b": 10.231, "c": 6.84, "beta": 91.95}, "sites": [["Na", "4e", 0.2435, 0.2468, 0.4051], ["Na", "4e", 0.2549, 0.5866, 0.8589], ["Te", "4e", 0.2387, 0.5825, 0.3327], ["O", "4e", 0.14, 0.0954, 0.1501], ["O", "4e", 0.2511, 0.0631, 0.6645], ["O", "4e", 0.2719, 0.7164, 0.145]], "relaxed_in": "r²SCAN", "starting_structure": "a measured one from the Crystallography Open Database"}, "ground_state": {"method": "r²SCAN", "program": "dft", "energy_above_hull_meV_per_atom": 0, "band_gap_eV": 3.69, "band_gap_with_spin_orbit_eV": 3.65, "magnetic_order": "none"}, "notes_on_the_results": {"notes": ["At their nearest, the two edges' k-points lie 0.21 Å⁻¹ apart.", "The remaining notes are on the crystal's structure and ground state.", "Learned potentials relaxed some other structures of this formula and put them higher, and DFT didn't calculate them, so one may still be lower."], "on_the_method": {"known_error": "In our tests on crystals other than halides to which it gave 4 to 6 eV, HSE06 missed 14 measured band gaps by 0.4 eV on average, nearly always too narrow, and 28 edges of absorption by as much, either way."}}, "run_times": {"this_property": ["HSE06 single point with band energies, 2 runs (24 atoms): 24 s (12 k-points, bands at 3 k-points) and 34 s (18 k-points, bands at 7 k-points) on 16 vCPUs (AMD EPYC).", "HSE06+SOC single point with band energies (24 atoms, 12 k-points, bands at 3 k-points): 1.8 min on 32 vCPUs (AMD EPYC).", "Together these used 72 vCPU-minutes."]}}